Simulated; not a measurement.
{"film": "amorphous Ga–Zn oxide (Ga:Zn = 5:1)", "defect": "two H in an oxygen vacancy", "series": "Pairs of H in oxygen vacancies in amorphous Ga–Zn oxide (Ga:Zn = 5:1), from site to site", "method": "Plane-wave PAW DFT in our DFT code, at the one k-point (¼, ¼, ¼) and at the film's own fixed lattice. r²SCAN found the structures, with the middle of a smooth cutoff at 330 eV in the searches and then at 540 eV. HSE06, DD-PBE0 and HISS are single points at those structures, at 510 eV. DD-PBE0 has 1/ε∞ = 0.309 of exact exchange, by the film's calculated ε∞, and HISS is a double range-separated hybrid. An even number of electrons was relaxed without spin, and then tested for a lower magnetic state in r²SCAN, but in the hybrids only at saddles with a narrow gap. \"HSE06, relaxed\" is no single point, but has each structure converged again in HSE06. At each charge DFT relaxed starting structures about the site, and for a full shell that stayed there a learned potential proposed more. The lowest form at the site was taken, which needn't be the lowest in the cell. Where hops were searched, it then settled, step by step, into any lower minimum that it reaches with its electrons kept, either over less than 0.2 eV or, if that minimum is no hop away, by a way no higher than its lowest hop. Values are for the settled form unless they say otherwise. At charge 0 only forms with both H on metals were searched, and others may lie lower. At +2, which was searched less widely, the pair is H₂, or one H on metal with a hydroxyl near it. A formation energy has the Fermi level at the conduction edge, counts O from ½O₂ and H from ½H₂ at rest, and has Kumagai and Oba's correction for a charge's images. A level (q/q′) is the Fermi level at which those charges tie. Levels are counted from the same method's conduction edge in the perfect cell, with its atoms at rest, so a negative one is in the gap and a positive one in the band. That edge is at Γ, from a 2×2×2 mesh. Electrons that spread over more than a quarter of the atoms are the band's, and give no value. Atoms' shares and charges, lengths and harmonic wavenumbers are r²SCAN's. A free energy adds the ideal gas and three modes for each atom that comes or goes, and no other change in the film's vibrations or edges. To see whether the glass itself had relaxed, each full shell's form was undone, with any missing O put back in the best of up to 25 holes. A form one hop away wasn't, and may include such a gain. It's the end of one of the lowest few hops, and others may end lower. In, Ga and Zn count as bonded to O within 2.65, 2.35 and 2.5 Å, and to H within 2.45, 2.2 and 2.25. A bond to O is broken or made if it passes that by 0.15 Å on both sides. Coordinates are in Å from the O, the vacant site, the H or the middle of two H.", "film's_making": "The film is modelled by 8 cubic, periodic and stoichiometric cells of 174 atoms, with no surface and no hydrogen of their own. A learned potential cooled each from a melt, at 10 K/ps from 1,900 to 700 K, at no pressure. r²SCAN relaxed the cells to zero pressure, though a cube keeps a shear stress of about 1 GPa, and aged them: it put a vacancy (neutral, and +2) or a proton at each O, or a hydride beside each metal atom, relaxed, undid that and relaxed again, and kept any form that was over 0.04 eV lower with no O–O or metal–metal bond. A wider search can still find lower ones. A sputtered or ALD film isn't made so, and its structure may differ.", "known_errors": "At 34 sites r²SCAN's search was repeated with twice the effort and another seed. Of their 60 forms, 49 kept their energy within 0.05 eV. Seven came out lower, by up to 0.4 eV (about 30% of r²SCAN's gap), and four higher, by up to 0.75. Forms in five compositions were relaxed again in cells eight times as large, in r²SCAN at the lower cutoff and with no new search. Some bare vacancies then gave their electrons to the band, and fell by 0.4 to 1.5 eV (30% of r²SCAN's gap or more), so the small cell can hold forms that a film wouldn't. They were all three neutral ones whose filled level lay within 0.3 eV of the conduction edge, three of 13 from there to 0.7, and seven of nine at +1 within 0.6, but none of 13 deeper forms. With electrons kept at the defect, 39 levels moved by 0.05 eV (root mean square; 4% of that gap), and 81 formation energies by 0.06, but 20 others, in which more than five atoms move over 0.5 Å, by 0.18 (15%). At the same structures, 16 r²SCAN levels differed in VASP by 0.04 eV, and 40 formation energies by 0.07 (root mean squares; 3 and 5% of the gap). From each method's conduction edge, 29 levels lay on average 0.57 eV higher in r²SCAN than in the RPA with G₀W₀'s edge, and 0.40 higher in HSE06 (19 and 14% of G₀W₀'s gap). DD-PBE0's and HISS's differed from the RPA's by 2 and 5% of it (root mean squares), though their gaps are 17% wider.", "lab_check": "We found no measured thermodynamic level or formation energy of this defect in an amorphous film, so those and their trends with composition are unchecked. HSE06's gap of amorphous InGaZnO₄ is 21% under measured ones, and DD-PBE0's and HISS's are 8 to 9% over.", "cell": {"atoms": "Ga60 Zn12 O102", "side_Å": 12.83, "film's_density_g/cm³": 5.2}, "site": "cell 3, site 162 (Ga3), an O that was chosen at random, apart from its cell's others", "that_O_in_the_perfect_film": {"its_metals_(and_how_many_O_each_has)": "Ga at 1.87 Å (5 O), Ga at 1.93 Å (5 O), Ga at 1.95 Å (5 O)", "Bader_charge_e": -1.34, "electron's_potential_energy_over_the_mean_at_O_eV": 0.28, "atoms_within_3.5_Å_xyz": "O 0.00 0.00 0.00; Ga 1.07 1.16 1.02; Ga -1.49 -0.01 -1.23; Ga -0.47 -1.83 0.51; O 1.02 -2.27 -0.62; O -2.27 -1.28 -0.04; O 1.31 2.31 -0.66; O 1.20 -0.13 2.47; O -2.38 1.49 -0.57; Zn 2.31 -1.05 -1.33; O -0.27 2.41 1.71; Ga -1.97 1.94 1.14; O -0.75 1.33 -2.58; Ga 1.05 1.83 -2.38; O -1.22 -1.93 2.23; O -2.09 0.65 2.47; O -1.73 -0.94 -2.82; O 2.18 0.35 -2.70"}, "cell's_gap_eV": {"r²SCAN": 2.12, "HSE06": 3.35, "DD-PBE0": 4.66, "HISS": 4.3, "HSE06, relaxed": 3.4}, "calculated_static_permittivity_in_the_correction": 11.0, "charges": [{"charge": "+2", "starting_structures": "31, of which 1 went to another place or bonding", "hydrogen_is": "one H on metal and a hydroxyl", "hydrogen": [{"nearest_O_Å": 2.43, "its_metals": "Ga at 1.68 Å (4 O), Ga at 1.79 Å (4 O)", "other_H_Å": 3.245, "Bader_charge_e": -0.5}, {"nearest_O_Å": 0.988, "next_O_Å": 1.72, "between_those_O_Å": 2.69, "nearest_O's_metals": "Ga at 1.92 Å (5 O), Ga at 1.94 Å (4 O)", "other_H_Å": 3.245, "Bader_charge_e": 0.63}], "from_the_chosen_site_Å": 2.18, "film's_change": {"furthest_move": "Zn by 1.14 Å", "move_over_0.5_Å": "1 Zn, 3 O and 1 Ga", "bonds_broken": "2 Ga–O and 1 Zn–O", "bonds_made": "2 Ga–O and 1 Zn–O"}, "atoms_within_3.5_Å_xyz": "O -1.10 0.06 0.20; Ga 0.13 0.99 -0.98; H 1.39 0.83 0.12; H -1.39 -0.83 -0.12; Ga 1.88 -0.52 1.20; Ga -1.20 0.28 2.10; O 0.02 0.14 -2.58; O 0.53 -0.57 2.49; O -0.43 2.64 -0.33; O -1.52 -2.40 -0.80; O 1.37 -2.47 0.92; O 3.03 -0.93 -0.25; Zn -0.57 -1.70 -2.66; Ga 0.05 -3.22 -0.23; O -0.31 1.87 2.69; O 0.95 -2.82 -1.77; Ga -0.15 3.17 1.38", "H's_wavenumbers_cm⁻¹": [3248, 1656, 1183, 916, 778, 731], "formation_energy_eV": {"r²SCAN": 4.07, "HSE06": 4.42, "DD-PBE0": 5.56, "HISS": 5.41, "HSE06, relaxed": 4.48}, "of_which_the_images'_correction_in_r²SCAN_eV": 0.51, "to_add_for_a_free_energy_eV": {"for its H, against 0.05 bar of H₂": {"100 °C": 0.76}, "note": "Those two gases can't be in equilibrium together. In H₂, water sets a far lower potential for O, which wasn't calculated."}}, {"charge": "+1", "starting_structures": "2, of which 1 gave electrons to the conduction band", "hydrogen_is": "one H on metal and a hydroxyl", "hydrogen": [{"nearest_O_Å": 0.989, "next_O_Å": 2.92, "between_those_O_Å": 2.85, "nearest_O's_metals": "Ga at 1.90 Å (5 O), Ga at 1.96 Å (4 O)", "other_H_Å": 2.569, "Bader_charge_e": 0.5}, {"nearest_O_Å": 2.431, "its_metals": "Ga at 1.67 Å (4 O), Ga at 1.94 Å (4 O)", "other_H_Å": 2.569, "Bader_charge_e": -0.48}], "trapped_electrons": {"of_the_highest_filled_level": "Ga with 4 O has 25% (and gains 0.50 e)"}, "from_the_chosen_site_Å": 1.12, "film's_change": {"furthest_move": "Zn by 1.34 Å", "move_over_0.5_Å": "1 Zn and 1 O", "bonds_broken": "1 Zn–O", "bonds_made": "1 Ga–O and 2 Zn–O"}, "trapped_electrons'_Kohn–Sham_level_eV": {"r²SCAN": -0.66, "HSE06": -1.24, "DD-PBE0": -2.38, "HISS": -1.84, "HSE06, relaxed": -1.31}, "formation_energy_eV": {"r²SCAN": 4.61, "HSE06": 4.78, "DD-PBE0": 5.37, "HISS": 5.45, "HSE06, relaxed": 4.81}, "of_which_the_images'_correction_in_r²SCAN_eV": 0.13}, {"charge": "0", "starting_structures": "39", "hydrogen_is": "two H on metals", "hydrogen": [{"nearest_O_Å": 2.4, "its_metals": "Ga at 1.71 Å (5 O), Ga at 1.82 Å (4 O)", "other_H_Å": 4.074, "Bader_charge_e": -0.49}, {"nearest_O_Å": 2.394, "its_metals": "Ga at 1.74 Å (4 O), Ga at 1.74 Å (4 O)", "other_H_Å": 4.074, "Bader_charge_e": -0.49}], "from_the_chosen_site_Å": 1.59, "film's_change": {"furthest_move": "Zn by 1.40 Å", "move_over_0.5_Å": "1 Zn, 1 Ga and 4 O", "bonds_broken": "1 Zn–O", "bonds_made": "2 Ga–O and 2 Zn–O"}, "H's_wavenumbers_cm⁻¹": [1554, 1397, 1181, 994, 833, 820], "formation_energy_eV": {"r²SCAN": 3.88, "HSE06": 3.82, "DD-PBE0": 3.88, "HISS": 4.16, "HSE06, relaxed": 3.82}, "formation_energy_at_the_chosen_site,_before_it_settles_eV": {"r²SCAN": 4.03, "HSE06": 3.94, "DD-PBE0": 3.96, "HISS": 4.13, "HSE06, relaxed": 3.94}, "to_add_for_a_free_energy_eV": {"note": "Those two gases can't be in equilibrium together. In H₂, water sets a far lower potential for O, which wasn't calculated."}}], "level_(+2/0)_from_the_conduction_edge_eV": {"r²SCAN": -0.1, "HSE06": -0.3, "DD-PBE0": -0.84, "HISS": -0.62, "HSE06, relaxed": -0.33}, "stable_charge_at_the_conduction_edge,_before_any_hop": {"r²SCAN": "0", "HSE06": "0", "DD-PBE0": "0", "HISS": "0", "HSE06, relaxed": "0"}, "those_methods_agree_on_it": true, "formation_energy_of_this_site's_vacancy_with_no_H,_before_any_settling_elsewhere,_by_charge_eV": {"+2": {"r²SCAN": 4.58, "HSE06": 4.92, "DD-PBE0": 6.1, "HISS": 6.0, "HSE06, relaxed": 4.97}, "0": {"r²SCAN": 4.35, "HSE06": 4.14, "DD-PBE0": 4.24, "HISS": 4.53, "HSE06, relaxed": 4.15}}, "energy_of_filling_it_from_H₂,_for_each_H,_with_electrons_at_the_conduction_edge_eV": {"from charge 0 to 0": {"r²SCAN": -0.16, "HSE06": -0.1, "DD-PBE0": -0.14, "HISS": -0.2, "HSE06, relaxed": -0.1}, "from charge +2 to 0": {"r²SCAN": -0.27, "HSE06": -0.49, "DD-PBE0": -1.07, "HISS": -0.94, "HSE06, relaxed": -0.51}}, "notes": ["At charge 0, it settled outside the places or the bonding that were searched, and the values are for where it went."], "note_on_the_runs": "A run of rough relaxations has up to four, with the time of all and the steps of the longest.", "run_times": ["rough r²SCAN relaxations of a search, in our DFT code, 27 runs (174 to 175 atoms): 55 to 2,662 s each on 4 vCPUs (AMD EPYC, Intel Xeon).", "relaxations with a learned potential, and not DFT, 2 runs (175 atoms): 8 to 9 s each on one shared H100.", "rough r²SCAN relaxations of a search, in our DFT code, 9 runs (174 to 175 atoms): 10 to 38 s each on one H100.", "r²SCAN relaxation and single point, in our DFT code, 4 runs (175 atoms): 13 to 23 s each on one H100.", "single points in HSE06, DD-PBE0, HISS, with the search for lower states, in our DFT code, 5 runs (174 to 175 atoms): 40 to 149 s each on one H100.", "HSE06 relaxation and single point, in our DFT code, 5 runs (174 to 175 atoms): 21 to 60 s each on one H100.", "r²SCAN force constants by finite differences, in our DFT code, 3 runs (174 to 175 atoms): 383 to 1,081 s each on 8 vCPUs (AMD EPYC 9755).", "the molecule O₂ in each method, in our DFT code (2 atoms): 44 s on one H200.", "the molecule H₂ in each method, in our DFT code (2 atoms): 41 s on one H200.", "r²SCAN relaxation and single point, in our DFT code (174 atoms): 388 s on 8 vCPUs (Intel Xeon).", "single points in r²SCAN, HSE06, DD-PBE0, HISS, with the search for lower states, in our DFT code (174 atoms): 124 s on one H100.", "single points in HSE06, with the search for lower states, in our DFT code (174 atoms): 39 s on one H100."]}